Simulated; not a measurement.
{"subject": "A step of wet etching: the Si–Si bond of SiH(SiH₃)₂–SiH₃, attacked in water by H₂O₂ with F⁻, as an oxidant, with 3 further water molecules", "context": "The cluster is a free molecule that stands for one site of silicon, with no lattice to hold it. The etchant is met in buffered HF with H₂O₂. Clusters and etchants are crossed systematically, so this needn't be a workable etch, and one step's rate isn't a film's etch rate.", "cluster_smiles": "[SiH3][SiH:1]([SiH3])[SiH3:2]", "etchant_smiles": "[OH:3][OH:4].[F-]", "numbered_atoms": "1 is the centre, 2 leaves it, and 3 or an atom like it attacks, and parts from 4. Protons on N, O, S and halogens are free to move, so the names are of the starting forms.", "total_charge": -1, "method": {"search": "A learned potential (OrbMol-v2), with a correction for the solvent that we fitted to DFT, searched at random for the complexes, intermediates and saddles, with protons passing directly or by way of the other molecules. It kept only paths on which the named etchant breaks the named bond, though a water may bind the centre too, and which leave the cluster's other bonds whole. So an attack by another of the molecules, on another bond or on a capping group may be faster. Most of that search ran on a quicker network that we taught to copy the potential, which then refined the lowest. All structures are closed shells, so no path by way of radicals, or of the solid's own electrons and holes, was searched.", "structures_and_vibrations": "B3LYP-D4 in PySCF, in a C-PCM continuum of water with SMD's radii (but at least 2 Å for metals), then converged the lowest candidates, followed each saddle downhill to both its ends by relaxations in short steps, and gave the vibrations, by differences of its forces. Its basis is def2-SVP on H to F, and def2-TZVP on heavier atoms without the main groups' f functions, with diffuse functions on N, chalcogens and halogens. Every structure, vibration and energy here is from DFT or beyond. ", "energies": "Final energies are single points by PySCF, in the def2-TZVPD basis with density fitting, in SMD's continuum of water at 25 °C, with SMD18's radii for Br and I and at least 2 Å for each metal. Elements past Kr have def2's scalar-relativistic core potentials, and there is no other relativity, no spin–orbit coupling and no counterpoise correction. The second continuum is C-PCM, with 1.2 times the van der Waals radii (1.32 Å for H, and at least 2.4 Å for metals) and no surface tensions. The values in a vacuum are on the same structures. There most ions with two or more negative charges don't bind their last electrons, which only the basis holds in. CCSD(T) is a composite estimate of its basis limit in a vacuum, with ωB97M-V's solvation energy added: Hartree–Fock in quadruple zeta, MP2's correlation extrapolated from triple and quadruple zeta (both by PySCF), and Psi4's DLPNO-CCSD(T) less its local MP2 in triple zeta, with its normal cut-offs, but for a tight one on pairs and looser ones on triples. The bases are jun-cc-pV(n+d)Z for H, B to F and Al to Cl, cc-pwCVnZ for the d block, and aug-cc-pwCVnZ less its highest diffuse shell for the heavier p block, with core potentials from Cu on. The d block's outer cores and the heavier p block's d shells are correlated, and other cores are frozen. On 14 small reactions of ours, the local approximation was 0.014 eV (0.6% of their mean size) from canonical CCSD(T) on average, and at most 0.04 eV (3%), and bound every complex a little too weakly.", "charges_and_bond_orders": "Charges, Wiberg's bond orders (both in intrinsic atomic orbitals) and frontier levels are ωB97M-V's in SMD. Atoms are numbered by their lines in that point's own structure, and angles are in degrees.", "free_energies": "A free energy adds to each method's energy the zero-point and thermal terms of a rigid rotor and harmonic oscillator, with Grimme's free-rotor entropy for soft modes, at 1 mol/L. Each state is the lowest arrangement that was found for it, with no symmetry number or entropy of conformers, so values are for one bond. Changes of conformer and of hydrogen bonds, the moves of protons away from an intermediate's centre or within the reactants' and products' complexes, and a metal's uptake of water are all taken to be fast.", "barriers_and_rates": "The barrier is the largest rise in free energy along the path, from the separate reactants, their complex, or any intermediate that is reached before that rise's top. B3LYP-D4, with estimated thermal terms, judges which minima off the path are so reached. But where such a minimum seemed deep enough to raise the barrier, and its way in lay within about 30 kJ/mol of that top, ωB97M-V at 25 °C settles it for all methods. Every method's barrier is along the path that is lowest by ωB97M-V, which needn't be its own lowest. Rates are Eyring's, with no tunnelling or recrossing. The continuum is that of pure water at 25 °C at every temperature, which is a rough stand-in for a hot or concentrated bath, and its own entropy is counted in the energy. Bringing molecules together costs a gas's entropy here, so a barrier from the separate reactants probably grows too fast with temperature, by roughly 15 kJ/mol in 100 K, and these rates give no reliable activation energy."}, "known_errors": "These calculations missed their check against measurements, in every method. On 31 measured rates of molecules in water, ωB97M-V's barriers are 13 kJ/mol (17%) off on average, which is over a hundredfold in rate. It orders 49 of 53 clearly different pairs of molecules' rates rightly, but its differences are about as far off as the measured ones are large. Against 19 etch rates of Si, Ge and their compounds, each taken as one site's barrier, it's 27 kJ/mol (30%) off, and orders only 16 of 21 clear pairs rightly, so it doesn't predict selectivities. Its 22 activation energies are 30 kJ/mol (51%) too low on average. No molecule tested an oxidation, fluoride's attack on Si, or any bond of Si or Ge but Si–O, and nothing tested HfO₂, ZrO₂, a low-k film or any III–V compound but AlN. For Si–Si and Si–H bonds, ωB97M-V's barriers are 4 kJ/mol (5%) off on average against five etch rates of silicon, in baths with no oxidant. In our oxidations by peroxides, ωB97M-V is on average 14 kJ/mol (about 12% of the barrier) above CCSD(T) at 100 highest saddles whose O–O is over 1.7 Å, by up to 49, but on average level with it at 292 shorter ones. So a barrier with a long O–O is probably too high, and its choice between two mechanisms with unlike O–O lengths is unreliable. The products' complex is the lowest oxidised form that was found, which may lie further steps beyond the last saddle. In our own tests, three new searches in place of the one, with an earlier and less thorough way of following them up, moved 102 barriers by 4 kJ/mol (6%) on average, 13 of them by over 10, and by at most 26. Converging and vibrating the structures again in a triple-zeta basis on every atom moved 21 smaller cases' barriers by 1.2 kJ/mol (1.4%) on average, and by at most 4. The forces leave out the grid's response. Adding it, on a finer grid, moved 34 structures' free energies by 0.3 kJ/mol on average (0.4% of a typical barrier), and by at most 3.", "separate_reactants": {"about": "The zero of every level is the cluster alone at 1 mol/L, and the etchant together with its waters at 1 mol/L, each in the continuum. That leaves out the coming together of F⁻ and H₂O₂ from a dilute bath, whose free energy is −6 kJ/mol by ωB97M-V at 1 mol/L, from three waters round each. The etchant's waters are arranged as in a further search, for forms with fewer hydrogen bonds, whose softer vibrations lower the free energy. ", "cluster": {"centre": "Si2", "centre's_charge": -0.0, "centre's_neighbours": [{"atoms": "Si2–Si4", "group": "SiH₃, which leaves", "length_ang": 2.346, "bond_order": 1.0, "charge": 0.41}, {"atoms": "Si2–Si1", "group": "SiH₃", "length_ang": 2.346, "bond_order": 1.0, "charge": 0.41, "angle_from_the_leaving_atom": 110}, {"atoms": "Si2–Si3", "group": "SiH₃", "length_ang": 2.346, "bond_order": 1.0, "charge": 0.41, "angle_from_the_leaving_atom": 110}, {"atoms": "Si2–H8", "group": "H", "length_ang": 1.491, "bond_order": 0.96, "charge": -0.09, "angle_from_the_leaving_atom": 109}], "highest_filled_eV": -9.767, "lowest_empty_eV": 1.078}, "etchant_with_its_waters": {"molecules": "H₂O₂ + F⁻ + 3 H₂O", "highest_filled_eV": -10.671, "imaginary_modes_counted_as_real_per_cm": ["10i"]}}, "mechanism": "oxidation in several steps", "lowest_path_found": [{"point": "the reactants' complex", "molecules": "Si₄H₁₀ + H₂O₂ + F⁻ + 3 H₂O", "free_energy_at_25_C_kJ_per_mol": {"ωB97M-V": 36.2, "PBE0-D3(BJ)": 40.1, "r²SCAN-D4": 34.8, "LC-ωPBE-D3(BJ)": 41.4, "ωB97M-V in C-PCM": 39.1}, "energy_without_thermal_terms_by_ωB97M-V_kJ_per_mol": -40.8, "centre": "Si2", "centre's_charge": 0.02, "centre's_neighbours": [{"atoms": "Si2–Si4", "group": "SiH₃, which leaves", "length_ang": 2.346, "bond_order": 1.0, "charge": 0.42}, {"atoms": "Si2–Si1", "group": "SiH₃", "length_ang": 2.345, "bond_order": 1.0, "charge": 0.42, "angle_from_the_leaving_atom": 111}, {"atoms": "Si2–Si3", "group": "SiH₃", "length_ang": 2.344, "bond_order": 1.0, "charge": 0.42, "angle_from_the_leaving_atom": 111}, {"atoms": "Si2–H14", "group": "H", "length_ang": 1.497, "bond_order": 0.94, "charge": -0.12, "angle_from_the_leaving_atom": 108}]}, {"point": "saddle 1", "what": "Between the two ends of its descents, Si4–O5 forms, H21 moves from O5 to O8 and H23 moves from O8 to F7.", "unstable_mode_per_cm": "173i", "that_mode_mostly_changes": ["O5–H21", "O8–H23", "Si4–O5", "F7–H23"], "free_energy_at_25_C_kJ_per_mol": {"ωB97M-V": 87.7, "PBE0-D3(BJ)": 82.2, "r²SCAN-D4": 73.1, "LC-ωPBE-D3(BJ)": 91.7, "ωB97M-V in C-PCM": 81.7}, "energy_without_thermal_terms_by_ωB97M-V_kJ_per_mol": 24.4, "note": "By ωB97M-V, with the thermal terms, it lies under a neighbouring minimum, and so is no barrier from that side.", "centre": "Si2", "centre's_charge": -0.01, "centre's_neighbours": [{"atoms": "Si2–Si4", "group": "SiH₃(O), which leaves", "length_ang": 2.35, "bond_order": 0.96, "charge": 0.48}, {"atoms": "Si2–Si1", "group": "SiH₃", "length_ang": 2.344, "bond_order": 1.0, "charge": 0.4, "angle_from_the_leaving_atom": 109}, {"atoms": "Si2–Si3", "group": "SiH₃", "length_ang": 2.344, "bond_order": 1.0, "charge": 0.4, "angle_from_the_leaving_atom": 107}, {"atoms": "Si2–H14", "group": "H", "length_ang": 1.489, "bond_order": 0.95, "charge": -0.1, "angle_from_the_leaving_atom": 116}], "other_changing_bonds": [{"atoms": "Si4–O5", "length_ang": 2.24, "bond_order": 0.19}, {"atoms": "O5–H21", "length_ang": 1.422, "bond_order": 0.26}, {"atoms": "F7–H23", "length_ang": 1.11, "bond_order": 0.44}, {"atoms": "O8–H21", "length_ang": 1.068, "bond_order": 0.59}, {"atoms": "O8–H23", "length_ang": 1.243, "bond_order": 0.39}], "other_imaginary_modes_counted_as_real_per_cm": ["11i"]}, {"point": "intermediate 1", "what": "an intermediate with the bond whole", "molecules": "Si₄H₁₁O₂⁻ + HF + 3 H₂O", "free_energy_at_25_C_kJ_per_mol": {"ωB97M-V": 89.4, "PBE0-D3(BJ)": 86.3, "r²SCAN-D4": 77.0, "LC-ωPBE-D3(BJ)": 99.5, "ωB97M-V in C-PCM": 80.0}, "energy_without_thermal_terms_by_ωB97M-V_kJ_per_mol": 12.5, "centre": "Si2", "centre's_charge": -0.04, "centre's_neighbours": [{"atoms": "Si2–Si4", "group": "SiH₃(O), which leaves", "length_ang": 2.37, "bond_order": 0.91, "charge": 0.55}, {"atoms": "Si2–Si1", "group": "SiH₃", "length_ang": 2.343, "bond_order": 1.0, "charge": 0.4, "angle_from_the_leaving_atom": 109}, {"atoms": "Si2–Si3", "group": "SiH₃", "length_ang": 2.344, "bond_order": 1.0, "charge": 0.4, "angle_from_the_leaving_atom": 107}, {"atoms": "Si2–H14", "group": "H", "length_ang": 1.493, "bond_order": 0.94, "charge": -0.11, "angle_from_the_leaving_atom": 119}]}, {"point": "saddle 2", "what": "Between the two ends of its descents, Si2–O6 forms, Si2–Si4 breaks, O5–O6 breaks and H25 moves from O9 to O5.", "unstable_mode_per_cm": "526i", "that_mode_mostly_changes": ["O5–O6", "Si2–O6"], "free_energy_at_25_C_kJ_per_mol": {"ωB97M-V": 124.2, "PBE0-D3(BJ)": 109.5, "r²SCAN-D4": 74.7, "LC-ωPBE-D3(BJ)": 154.6, "ωB97M-V in C-PCM": 115.3}, "energy_without_thermal_terms_by_ωB97M-V_kJ_per_mol": 48.7, "centre": "Si2", "centre's_charge": -0.02, "centre's_neighbours": [{"atoms": "Si2–Si4", "group": "SiH₃(O), which leaves", "length_ang": 2.488, "bond_order": 0.66, "charge": 0.69}, {"atoms": "Si2–Si1", "group": "SiH₃", "length_ang": 2.346, "bond_order": 1.0, "charge": 0.38, "angle_from_the_leaving_atom": 106}, {"atoms": "Si2–Si3", "group": "SiH₃", "length_ang": 2.343, "bond_order": 0.99, "charge": 0.39, "angle_from_the_leaving_atom": 127}, {"atoms": "Si2–O6", "group": "O(O)(Si)", "length_ang": 2.534, "bond_order": 0.18, "charge": -0.59, "hydrogen_bonds_accepted": 1, "angle_from_the_leaving_atom": 42}, {"atoms": "Si2–H14", "group": "H", "length_ang": 1.499, "bond_order": 0.94, "charge": -0.11, "angle_from_the_leaving_atom": 101}], "other_changing_bonds": [{"atoms": "O5–O6", "length_ang": 1.666, "bond_order": 0.76}]}, {"point": "the products' complex", "molecules": "Si₃H₈O + SiH₄O + F⁻ + 3 H₂O", "free_energy_at_25_C_kJ_per_mol": {"ωB97M-V": -441.9, "PBE0-D3(BJ)": -420.5, "r²SCAN-D4": -436.5, "LC-ωPBE-D3(BJ)": -426.9, "ωB97M-V in C-PCM": -444.9}, "energy_without_thermal_terms_by_ωB97M-V_kJ_per_mol": -518.9, "centre": "Si2", "centre's_charge": 0.69, "centre's_neighbours": [{"atoms": "Si2–Si4", "group": "SiH₃(O), which leaves", "length_ang": 6.324, "bond_order": 0, "charge": 1.04}, {"atoms": "Si2–Si1", "group": "SiH₃", "length_ang": 2.356, "bond_order": 0.96, "charge": 0.34}, {"atoms": "Si2–Si3", "group": "SiH₃", "length_ang": 2.354, "bond_order": 0.97, "charge": 0.35}, {"atoms": "Si2–O6", "group": "OH", "length_ang": 1.663, "bond_order": 0.76, "charge": -0.92, "hydrogen_bonds_accepted": 1}, {"atoms": "Si2–H14", "group": "H", "length_ang": 1.49, "bond_order": 0.91, "charge": -0.15}], "imaginary_modes_counted_as_real_per_cm": ["20i"]}], "barrier": {"at_25_C_kJ_per_mol": {"ωB97M-V": 124.2, "PBE0-D3(BJ)": 109.5, "r²SCAN-D4": 77.0, "LC-ωPBE-D3(BJ)": 154.6, "ωB97M-V in C-PCM": 115.3}, "range_over_the_methods_kJ_per_mol": 77.6, "that_range_as_percent_of_ωB97M-V's_barrier": 62, "by_ωB97M-V_it_runs": "from the separate reactants to saddle 2", "its_parts_by_ωB97M-V_kJ_per_mol": {"energy_in_a_vacuum": -20.6, "the_continuum": 69.3, "zero_point_energy": 7.3, "thermal_enthalpy": -7.3, "minus_T_times_entropy": 75.5}, "the_same_rise_by_the_structures'_B3LYP-D4_kJ_per_mol": 118.4}, "rates": [{"celsius": 25, "barrier_by_ωB97M-V_kJ_per_mol": 124.2, "log10_of_the_rate_per_second_with_1_mol_per_L_of_etchant_with_its_parts_together": {"ωB97M-V": -9.0, "PBE0-D3(BJ)": -6.4, "r²SCAN-D4": -0.7, "LC-ωPBE-D3(BJ)": -14.3, "ωB97M-V in C-PCM": -7.4}}, {"celsius": 80, "barrier_by_ωB97M-V_kJ_per_mol": 137.6, "log10_of_the_rate_per_second_with_1_mol_per_L_of_etchant_with_its_parts_together": {"ωB97M-V": -7.5, "PBE0-D3(BJ)": -5.3, "r²SCAN-D4": -0.4, "LC-ωPBE-D3(BJ)": -12.0, "ωB97M-V in C-PCM": -6.2}}], "net_reaction": {"about": "That bond's reaction with the neutral reagent, between separate molecules in the continuum with no explicit water, each at 1 mol/L but for water, which is pure. The path's own products may differ from these, as by taking up water. Against eight measured equilibria, ωB97M-V's net reactions are 28 kJ/mol (109%) too favourable for the four in which HF replaces a borate's OH, and 6 (47%) off on average for the rest.", "smiles": "OO + [SiH3][SiH]([SiH3])[SiH3] >> O + [SiH3]O[SiH]([SiH3])[SiH3]", "free_energy_at_25_C_kJ_per_mol": {"ωB97M-V": -477.9, "PBE0-D3(BJ)": -451.6, "r²SCAN-D4": -464.6, "LC-ωPBE-D3(BJ)": -467.2, "CCSD(T)": -485.8, "ωB97M-V in C-PCM": -480.0}, "energy_without_thermal_terms_by_ωB97M-V_kJ_per_mol": -492.1}, "other_saddles_or_held_points": {"about": "These are the structures' own B3LYP-D4 energies, with no thermal terms, above the reactants' complex. None is on the paths above.", "list": [{"between": ["the reactants' complex", "an adduct"], "is_a_saddle": true, "energy_kJ_per_mol": 60.1, "changing_bonds_ang": ["Si–O 2.27"]}, {"between": ["the reactants' complex", "the products' complex"], "is_a_saddle": true, "energy_kJ_per_mol": 82.6, "changing_bonds_ang": ["Si–Si 2.50", "Si–O 2.52", "O–O 1.69", "O–H 1.49", "F–H 0.99"]}, {"between": ["the products' complex", "an adduct"], "is_a_saddle": true, "energy_kJ_per_mol": 84.1, "changing_bonds_ang": ["Si–Si 2.44", "Si–O 2.56", "O–O 1.63", "O–H 1.28", "F–H 1.08"]}]}, "starts_in_the_search": 8092, "series": ["Si–SiH₃, with H or SiH₃ on the centre, in which what changes is the number of SiH₃ groups on the centre", "SiH–SiH₃, with SiH₃ or GeH₃ on the centre, in which what changes is the number of GeH₃ groups on the centre", "MH with three M′H₃ groups, one of which leaves, in which what changes is the elements M and M′", "SiH–SiH₃, with SiH₃ or OSiH₃ on the centre, in which what changes is the number of OSiH₃ groups on the centre", "SiH(SiH₃)₂–SiH₃ with each etchant"], "structures_ang": {"the separate cluster": ["Si -0.854 -2.035 -0.219", "Si -0.554 0.232 0.304", "Si -0.176 1.452 -1.663", "Si 1.281 0.477 1.745", "H 0.366 -2.557 -0.890", "H -1.093 -2.835 1.012", "H -2.010 -2.222 -1.136", "H -1.780 0.748 0.977", "H 1.048 0.942 -2.337", "H 0.017 2.896 -1.365", "H -1.322 1.314 -2.602", "H 1.491 1.907 2.096", "H 1.077 -0.292 3.001", "H 2.510 -0.028 1.078"], "the reactants' complex": ["Si -2.688 0.313 1.005", "Si -0.703 0.167 2.244", "Si 0.179 -2.004 2.172", "Si 0.873 1.739 1.502", "O 2.031 2.054 -2.541", "O 2.502 0.853 -3.192", "F -0.119 -0.504 -0.510", "O 2.340 -0.897 -1.174", "O -1.385 -2.485 -1.654", "O -0.534 1.338 -2.266", "H -3.825 0.718 1.882", "H -2.590 1.330 -0.073", "H -3.055 -0.991 0.394", "H -1.028 0.486 3.669", "H -0.682 -2.922 1.384", "H 0.276 -2.573 3.548", "H 1.549 -2.024 1.598", "H 0.338 2.566 0.391", "H 1.240 2.671 2.606", "H 2.126 1.085 1.045", "H 1.049 1.880 -2.454", "H 2.509 0.188 -2.442", "H 2.886 -0.616 -0.425", "H 1.396 -0.762 -0.869", "H -2.250 -2.524 -1.220", "H -0.915 -1.738 -1.196", "H -1.099 2.013 -1.863", "H -0.422 0.638 -1.559"], "saddle 1": ["Si -0.144 0.121 -3.924", "Si 0.174 -0.346 -1.650", "Si -0.357 -2.603 -1.298", "Si -1.342 0.929 -0.385", "O 0.433 1.150 0.965", "O 0.082 1.862 2.184", "F 0.467 -2.006 3.257", "O 1.786 -0.795 1.731", "O 2.006 2.942 -0.257", "O -1.304 -0.022 3.648", "H -1.529 -0.236 -4.335", "H 0.797 -0.648 -4.784", "H 0.056 1.568 -4.216", "H 1.615 -0.157 -1.328", "H -0.141 -2.988 0.123", "H -1.791 -2.839 -1.621", "H 0.456 -3.517 -2.147", "H -2.528 0.746 -1.336", "H -1.255 2.412 -0.400", "H -1.938 0.330 0.837", "H 1.221 0.047 1.397", "H -0.441 1.192 2.695", "H 1.109 -1.445 2.547", "H 2.575 -0.448 2.174", "H 1.417 2.271 0.190", "H 1.395 3.518 -0.737", "H -0.723 -0.811 3.542", "H -2.096 -0.227 3.128"], "intermediate 1": ["Si 0.291 -3.243 1.682", "Si -0.142 -1.631 0.037", "Si -0.609 -2.774 -1.955", "Si 1.825 -0.366 -0.348", "O 1.319 2.402 -0.744", "O 0.615 1.168 -0.405", "F -3.060 2.331 -0.123", "O -1.553 1.488 -1.807", "O -0.940 1.875 1.741", "O 1.021 3.788 1.636", "H 0.760 -2.624 2.953", "H 1.349 -4.187 1.227", "H -0.921 -4.049 2.000", "H -1.399 -0.920 0.414", "H -1.107 -1.828 -2.994", "H 0.621 -3.421 -2.488", "H -1.638 -3.839 -1.793", "H 2.661 -1.680 -0.284", "H 2.568 0.313 0.758", "H 2.251 -0.022 -1.740", "H -0.689 1.291 -1.313", "H 1.302 2.902 0.110", "H -1.853 0.641 -2.176", "H -2.445 1.957 -0.855", "H -0.390 1.512 1.001", "H -1.774 2.119 1.299", "H 0.252 3.206 1.851", "H 1.685 3.589 2.313"], "saddle 2": ["Si -2.157 -2.474 1.024", "Si -0.799 -0.760 1.872", "Si 1.437 -1.385 1.557", "Si -1.869 1.379 1.184", "O 0.213 2.566 -0.478", "O -0.269 1.240 0.408", "F -1.014 1.686 -3.101", "O 2.342 -0.442 -2.427", "O 2.757 1.711 -0.810", "O -0.298 -0.264 -1.890", "H -1.960 -3.768 1.737", "H -1.857 -2.711 -0.415", "H -3.601 -2.123 1.131", "H -1.030 -0.741 3.352", "H 1.692 -1.749 0.138", "H 2.364 -0.273 1.909", "H 1.822 -2.561 2.390", "H -2.652 1.616 -0.071", "H -1.616 2.655 1.922", "H -3.046 0.879 2.041", "H -0.288 2.424 -1.305", "H -0.280 0.134 -0.983", "H 2.716 -1.227 -1.998", "H 2.579 0.314 -1.828", "H 1.827 2.042 -0.683", "H 3.043 1.425 0.071", "H -0.715 0.818 -2.632", "H 0.660 -0.414 -2.116"], "the products' complex": ["Si 1.766 1.877 -1.940", "Si -0.482 2.165 -1.297", "Si -0.550 3.478 0.656", "Si -1.445 -3.576 1.173", "O -2.270 -2.308 1.820", "O -1.258 0.710 -1.081", "F -1.450 0.037 1.327", "O 1.111 -0.125 1.766", "O 0.096 -1.499 -2.172", "O 1.975 -1.888 -0.131", "H 2.517 1.110 -0.912", "H 1.900 1.171 -3.242", "H 2.405 3.216 -2.074", "H -1.183 2.896 -2.391", "H -1.927 3.573 1.212", "H -0.077 4.853 0.337", "H 0.343 2.917 1.705", "H -0.006 -3.549 1.547", "H -2.063 -4.812 1.713", "H -1.534 -3.599 -0.310", "H -0.435 -0.752 -1.825", "H 1.477 0.761 1.624", "H 0.130 -0.025 1.625", "H 1.681 -1.245 0.565", "H 0.763 -1.664 -1.468", "H -1.368 0.408 -0.118", "H -1.955 -1.371 1.619", "H 1.839 -2.759 0.271"]}, "run_times": ["search by a learned potential (OrbMol-v2) plus a model of solvation (28 atoms): 1,096 s on 32 vCPUs (Intel Xeon).", "convergence of saddles, with the descents to their ends, by B3LYP-D4 in C-PCM water, in PySCF, 5 runs (28 atoms): 598 to 1,227 s each on 8 vCPUs (AMD EPYC, Intel Xeon).", "relaxation of the lowest candidates by B3LYP-D4 in C-PCM water, in PySCF, 3 runs (28 atoms): 369 to 530 s each on 8 vCPUs (AMD EPYC).", "vibrations by B3LYP-D4 in C-PCM water, in PySCF, 5 runs (28 atoms): 411 to 690 s each on 32 vCPUs (AMD EPYC).", "def2-TZVPD single points in PySCF, in four functionals in SMD water, and in ωB97M-V also in C-PCM and a vacuum, 12 runs (3 to 28 atoms): 18 to 1,905 s each on 4 vCPUs (AMD EPYC, Intel Xeon).", "search by a learned potential (OrbMol-v2) plus a model of solvation, 3 runs (14 to 15 atoms): 27 to 355 s each on 16 vCPUs (AMD EPYC).", "relaxation of the lowest candidates by B3LYP-D4 in C-PCM water, in PySCF, 5 runs (3 to 15 atoms): 17 to 197 s each on 4 vCPUs (AMD EPYC).", "vibrations by B3LYP-D4 in C-PCM water, in PySCF, 2 runs (14 to 15 atoms): 98 to 179 s each on 16 vCPUs (AMD EPYC, Intel Xeon).", "vibrations by B3LYP-D4 in C-PCM water, in PySCF, 3 runs (3 to 14 atoms): 7 to 247 s each on 4 vCPUs (AMD EPYC).", "search by a learned potential (OrbMol-v2) plus a model of solvation, 2 runs (3 to 4 atoms): 10 to 60 s each on 4 vCPUs (AMD EPYC)."]}